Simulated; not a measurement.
{"formula": "AgHg2InS4", "space_group": "Cm", "property": "orbital make-up of the electronic states", "method": {"name": "r²SCAN+rVV10, with Löwdin's projections of the states", "program": "our DFT code", "known_error": "In our tests on 61 crystals, our DFT code and VASP agreed within 0.05 eV on a centre and 1 point on a share nine times in ten, but another choice of orbitals often changes a share by 10 to 60% of itself, and typically moves a centre by 0.1 eV, or by 0.3 for an early metal's d and 0.7 for a metal's p."}, "notes": ["Our DFT code projects the states on free atoms' orbitals, made orthogonal by Löwdin's method, and our own script averages over energy, so counts and shares are approximate.", "A shell's centre is the mean energy of the middle 80% of its filled states, over all its element's atoms, and its marks are the means around their 10% and 90% points. Its count includes its share of the bonds, so a formally empty shell has one too.", "Energies are from the Fermi level, and states are counted down to −12 eV, or −17 for Hg 5d, In 5s, In 5p and S 3p. A shell may have gaps between its marks, so its centre is a mean and needn't be a level. Weight in a distant band can pull a mark far out, and the centre too.", "Densities of states are of both spins, and are converged to about 5%, except beside narrow peaks and in dips. Those at the Fermi level are averaged over about 0.1 eV, so beside a steep edge they take in its tail.", "The rest of the states lies in shells that aren't named, such as most elements' outer s, or in no orbital, as between the atoms. Most metals' empty p shells aren't projected on, so their neighbours' counts and shares take in part of that weight.", "These states are calculated without spin–orbit coupling, which would split Hg 5d and In 5p.", "The remaining notes are on the crystal's structure and ground state.", "r²SCAN+rVV10 puts Cu's and Ag's filled d levels too high, so such a compound's gap is typically 0.6 to 1.1 eV too narrow, and can close."], "structure": {"cell": {"a": 15.122, "b": 4.122, "c": 7.157, "beta": 116.71}, "sites": [["Ag", "2a", 0, 0, 0], ["Hg", "2a", 0.2372, 0, 0.8821], ["Hg", "2a", 0.75, 0, 0.4318], ["In", "2a", 0.4938, 0, 0.464], ["S", "2a", 0.0462, 0, 0.6952], ["S", "2a", 0.3098, 0, 0.2952], ["S", "2a", 0.5638, 0, 0.2175], ["S", "2a", 0.8135, 0, 0.818]], "relaxed_in": "r²SCAN+rVV10", "starting_structure": "a calculated one, made by putting other elements into a structure from the Materials Project or the Crystallography Open Database and relaxing it with the learned potential PET-OMat"}, "values": {"filled_shells": {"Ag 4d": {"electrons_per_atom": 9.8, "centre_eV": -3.18, "lower_mark_eV": -4.5, "upper_mark_eV": -1.3}, "Hg 5d": {"electrons_per_atom": 9.9, "centre_eV": -6.88, "lower_mark_eV": -7.4, "upper_mark_eV": -5.1}, "In 5s": {"electrons_per_atom": 1.0, "centre_eV": -7.14, "lower_mark_eV": -13.7, "upper_mark_eV": -4.0}, "In 5p": {"electrons_per_atom": 1.5, "centre_eV": null, "lower_mark_eV": null, "upper_mark_eV": -2.2}, "S 3p": {"electrons_per_atom": 4.9, "centre_eV": -3.21, "lower_mark_eV": -6.5, "upper_mark_eV": -1.0}}, "states_at_the_fermi_level_per_eV_per_atom": 0.003, "mean_states_per_eV_per_atom_in_ranges_from_the_fermi_level": {"−1.5 to 0 eV": 0.46, "−0.3 to 0 eV": 0.11, "0 to 0.3 eV": 0.001, "0 to 1.5 eV": 0.026}, "shares_at_the_fermi_level_percent": {"S 3p": 67, "Ag 4d": 26, "Hg 5d": 3, "In 5p": 1, "the rest": 3}, "states_at_the_fermi_level_per_eV_per_atom_of_its_element": {"Ag 4d": 0.007, "Hg 5d": 0.0, "In 5s": 0.0, "In 5p": 0.0, "S 3p": 0.004}}, "ground_state": {"method": "r²SCAN+rVV10", "program": "our DFT code", "energy_above_hull_meV_per_atom": 42, "magnetic_order": "none"}, "notes_on_the_results": {"notes": ["Part of In 5p lies far down, among the s bands, which pull its lower mark down to −13.3 eV, and can pull its centre too, which comes out at −6.58 eV, so neither is given as a value.", "Within 1.5 eV of the Fermi level the density of states, per eV and atom and averaged over about 0.1 eV, is highest (0.81) at −1.15 eV. Unaveraged, it is under 0.002, as in a gap or a very light band, from about −0.02 to +0.23 eV."]}, "run_times": {"this_property": ["Our DFT code, r²SCAN+rVV10 single point with density of states (8 atoms, 486 k-points, 3,179-point k-mesh for the density of states): 67 s on 16 vCPUs (AMD EPYC)."]}}